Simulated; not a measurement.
{"formula": "ZnInGaO4", "crystal": "ordered InGaZnO4", "space_group": "R3m", "property": "how much a point defect lowers the lattice thermal conductivity", "of": {"defect": "Cr on Ga's site", "site": "3a (0, 0, 0.4313)", "charge": 1, "unpaired_electrons": 2, "guest's_distance_from_that_site_in_r²SCAN_Å": 0.02, "masses_amu": {"Cr": 52.0, "Ga": 69.7}, "1e20_per_cm3_as_percent_of_the_atoms": 0.12}, "series": ["Defects on Ga's site in ordered InGaZnO4, at a charge of +1, as scatterers of heat", "Cr on Ga's site in ordered InGaZnO4, at each charge, as a scatterer of heat", "Cr on Ga's site in different crystals, at a charge of +1, as a scatterer of heat"], "method": {"programs": "VASP 6.6.1 for the forces, phono3py 4.13 for three-phonon scattering and the Boltzmann equation, FourPhonon 1.3 for four-phonon scattering, and our own scripts for the sum over the three lowest branches, isotope scattering (by Tamura's formula), relaxations, force constants and T-matrix", "steps": ["The defect's spin and starting structure were taken from a separate search of ours in VASP, among several structures. By that search's energies in r²SCAN, set against HSE06's band edges, this is its stable charge for Fermi levels from 0.76 to 1.96 eV above the valence-band top, in a gap of 3.03 eV.", "It was relaxed in r²SCAN in supercells of 63 and 175 sites, and from r²SCAN's structure in HSE06 and in PBEsol in 63, each at that method's own lattice constants, in a uniform background charge, with its spin held. Its distances and stretching constants are given for the large supercell in r²SCAN, and for the small one in the other two. ", "In each of those, force constants were calculated for the guest and its first neighbours, and for any far-moved or spin-bearing atoms and their neighbours, by moves of ±0.02 Å, with symmetry used for equivalent atoms. In r²SCAN's small supercell that was done for the nearest 15 atoms, out to about the second neighbours, and every method takes the outer ones' part from there. HSE06 and PBEsol take the change from the small supercell to the large one from r²SCAN. Further out, to about 9 Å, the change in the force constants comes from the defect's strain and the pure crystal's third-order constants.", "Each phonon's rate of scattering is the T-matrix's, which holds to all orders for one defect in an endless crystal (after Mingo and others, 2010). It's averaged over the defect's orientations, multiplied by the concentration, and added to the phonon's other rates. A rate that is given for a frequency is a weighted mean over the phonons within about 12% of it, each scaled to it as the fourth power (or within about 20% and as the square, for the pure crystal's). So near a sharp resonance it can be far from the rate at that very frequency. Mass and bonds interfere, so their separate parts don't add up to the whole. A resonance here is a frequency at which one scattering channel's phase shift rises through an odd multiple of π/2, where that channel scatters as strongly as it can. It may be sharp or very broad, and is counted only if the shift goes on by at least 0.1π before it falls back. The shifts are found with the crystal's spectrum smoothed over about 0.2% of its highest frequency, so a resonance that needs a sharper feature of that spectrum, such as a flat band's edge, isn't counted. In 200 tests on coarser grids of frequencies and wavevectors, 96% gave the same result within 3%. In the others the lowest resonance moved by up to 60%, or was found on only one grid.", "The pure crystal was relaxed in each method, at 0 K and with no thermal expansion. HSE06's was relaxed in r²SCAN with the hybrid's change in the forces and stress added, as found in a supercell of 63 atoms.", "Its harmonic force constants come from moving each atom by ±0.02 Å, in r²SCAN in a supercell of 224 atoms. HSE06's and PBEsol's are those, plus the method's own difference from r²SCAN in 63 atoms. Each supercell has one k-point, away from Γ, and a cutoff of 420 eV. The dipoles' long-range part has VASP's Born charges in PBEsol, and the electronic permittivity in r²SCAN from our DFT code. It's multiplied by 1.07 in HSE06 and 0.89 in PBEsol, as fitted to their distant force constants.", "Its third- and fourth-order constants were fitted to the forces in small, randomly shaken supercells, in r²SCAN and in PBEsol. HSE06 has no fit of its own. It takes r²SCAN's, with the third order multiplied by 0.97, the ratio of the two methods' cubic forces in one shaken supercell.", "The conductivity is the lattice's alone, with three-phonon, four-phonon and natural isotope scattering, and is a mean over directions unless one is named. Relaxation times were summed over a mesh of 4,761 wavevectors, except in the three lowest branches, which our own script summed over 6,000 distinct ones that crowd towards Γ. There the three- and four-phonon rates are interpolated, with the three-phonon ones near Γ calculated on meshes two and four times as fine. For longer waves than were calculated, both are taken to fall as the square of the frequency. What the full solution of the Boltzmann equation adds to the relaxation times' result was taken from a mesh of 729 wavevectors, and the tunnelling between branches was added."], "known_error": "This method missed our pass mark against measurements at 300 K. For 11 impurities that give few free carriers, r²SCAN's added thermal resistivity is typically off by a factor of 1.6, either way, where the mark was 1.5. The worst three are off by 2.5 to 3, and the conductivity itself typically by 22%. Of 21 pairs of their samples that differ clearly, 15 are in the right order. A twelfth impurity gave no result. No oxide is in that check. It's much worse for dopants that give free carriers. For five in Si, 3C-SiC and GaN, the measured added resistivity is typically four times r²SCAN's, and can be far more, probably because the carriers' own scattering is left out. So these values aren't those of a crystal with that many free carriers. The change in the force constants is cut off beyond the nearest atoms, in every method alike. Against r²SCAN's own forces for a frozen sound wave, on ten dopants, that put the bonds' part of the scattering off by about 10% in the middle of the acoustic band, and by a typical factor of 1.5 (2.7 at worst) at the lowest frequencies tested, either way. Against published calculations of 12 defects, r²SCAN's added resistivity is within 40% for nine. For three shallow dopants it's about two to four times smaller than theirs, which we haven't explained."}, "results": {"r²SCAN": {"mean_conductivity_at_300_K_without_free_carriers_W_per_m_K": {"pure": 24.6, "1e17 per cm³": 24.6, "1e18 per cm³": 24.6, "1e19 per cm³": 24.5, "1e20 per cm³": 23.8, "1e21 per cm³": 19.4}, "defects_per_cm3_that_lower_it_by": {"a tenth": 3.4e+20, "half": "over 1e21"}, "with_1e20_defects_per_cm3": {"fall_at_300_K_percent": 3.6, "added_thermal_resistivity_at_300_K_m_K_per_kW": 1.5, "conductivity_at_300_K_with_part_of_the_scattering_W_per_m_K": {"the change of mass alone": 24.5, "the change of the bonds alone": 23.7}, "other_conductivities_W_per_m_K": {"across c, at 300 K": {"pure": 27.8, "with_defects": 26.7}, "along c, at 300 K": {"pure": 18.2, "with_defects": 17.8}, "at 200 K": {"pure": 43.5, "with_defects": 41.0}, "at 400 K": {"pure": 17.2, "with_defects": 16.8}, "at 600 K": {"pure": 10.6, "with_defects": 10.5}, "with boundaries that limit free paths to 20 nm, at 300 K": {"pure": 5.76, "with_defects": 5.51}, "with boundaries that limit free paths to 100 nm, at 300 K": {"pure": 10.4, "with_defects": 9.87}, "with boundaries that limit free paths to 1000 nm, at 300 K": {"pure": 17.0, "with_defects": 16.2}}, "below_which_half_of_the_heat_is_carried_by_relaxation_times_at_300_K": {"frequency_THz": {"pure": 1.7}, "free_path_nm": {"pure": 180}}, "mean_scattering_rates_of_phonons_at_300_K_per_ns": {"0.5 THz": {"by_the_defects": 0.0044, "by_their_mass_alone": 0.00038, "by_their_bonds_alone": 0.0041, "in_the_pure_crystal": 1.8}, "1 THz": {"by_the_defects": 0.06, "by_their_mass_alone": 0.0061, "by_their_bonds_alone": 0.057, "in_the_pure_crystal": 8.0}, "1.5 THz": {"by_the_defects": 0.29, "by_their_mass_alone": 0.034, "by_their_bonds_alone": 0.28, "in_the_pure_crystal": 21}, "2 THz": {"by_the_defects": 1.1, "by_their_mass_alone": 0.088, "by_their_bonds_alone": 1.2, "in_the_pure_crystal": 37}, "3 THz": {"by_the_defects": 18, "by_their_mass_alone": 0.16, "by_their_bonds_alone": 19, "in_the_pure_crystal": 130}, "4 THz": {"by_the_defects": 10, "by_their_mass_alone": 0.77, "by_their_bonds_alone": 17, "in_the_pure_crystal": 170}}}, "lowest_resonance": "none up to 6.1 THz, below which over 90% of the pure crystal's heat is carried", "the_guest's_neighbours": [{"to": "3 O", "distance_Å": 1.81, "stretching_constant_eV_per_Å2": 14.9}, {"to": "1 O", "distance_Å": 1.94, "stretching_constant_eV_per_Å2": 4.0}, {"to": "1 O", "distance_Å": 1.97, "stretching_constant_eV_per_Å2": 3.6}], "Ga's_neighbours_in_the_pure_crystal": [{"to": "3 O", "distance_Å": 1.92, "stretching_constant_eV_per_Å2": 7.7}, {"to": "1 O", "distance_Å": 1.95, "stretching_constant_eV_per_Å2": 5.6}, {"to": "1 O", "distance_Å": 1.97, "stretching_constant_eV_per_Å2": 5.3}], "principal_stiffnesses_against_moving_that_atom_alone_eV_per_Å2": {"Cr": [15.1, 38.2, 38.2], "Ga in the pure crystal": [17.6, 20.7, 20.7]}}, "HSE06": {"mean_conductivity_at_300_K_without_free_carriers_W_per_m_K": {"pure": 25.5, "1e17 per cm³": 25.5, "1e18 per cm³": 25.5, "1e19 per cm³": 25.4, "1e20 per cm³": 24.5, "1e21 per cm³": 19.7}, "defects_per_cm3_that_lower_it_by": {"a tenth": 3e+20, "half": "over 1e21"}, "with_1e20_defects_per_cm3": {"fall_at_300_K_percent": 3.9, "added_thermal_resistivity_at_300_K_m_K_per_kW": 1.6, "conductivity_at_300_K_with_part_of_the_scattering_W_per_m_K": {"the change of mass alone": 25.4, "the change of the bonds alone": 24.4}, "other_conductivities_W_per_m_K": {"across c, at 300 K": {"pure": 28.7, "with_defects": 27.4}, "along c, at 300 K": {"pure": 19.1, "with_defects": 18.6}, "at 200 K": {"pure": 44.8, "with_defects": 42.0}, "at 400 K": {"pure": 17.8, "with_defects": 17.3}, "at 600 K": {"pure": 11.0, "with_defects": 10.8}, "with boundaries that limit free paths to 20 nm, at 300 K": {"pure": 5.88, "with_defects": 5.59}, "with boundaries that limit free paths to 100 nm, at 300 K": {"pure": 10.7, "with_defects": 10.1}, "with boundaries that limit free paths to 1000 nm, at 300 K": {"pure": 17.4, "with_defects": 16.5}}, "below_which_half_of_the_heat_is_carried_by_relaxation_times_at_300_K": {"frequency_THz": {"pure": 1.7}, "free_path_nm": {"pure": 180}}, "mean_scattering_rates_of_phonons_at_300_K_per_ns": {"0.5 THz": {"by_the_defects": 0.0048, "by_their_mass_alone": 0.00036, "by_their_bonds_alone": 0.0045, "in_the_pure_crystal": 1.7}, "1 THz": {"by_the_defects": 0.064, "by_their_mass_alone": 0.0057, "by_their_bonds_alone": 0.062, "in_the_pure_crystal": 8.2}, "1.5 THz": {"by_the_defects": 0.29, "by_their_mass_alone": 0.032, "by_their_bonds_alone": 0.29, "in_the_pure_crystal": 20}, "2 THz": {"by_the_defects": 1.1, "by_their_mass_alone": 0.082, "by_their_bonds_alone": 1.1, "in_the_pure_crystal": 35}, "3 THz": {"by_the_defects": 18, "by_their_mass_alone": 0.13, "by_their_bonds_alone": 18, "in_the_pure_crystal": 120}, "4 THz": {"by_the_defects": 9.3, "by_their_mass_alone": 0.77, "by_their_bonds_alone": 15, "in_the_pure_crystal": 170}}}, "lowest_resonance": "none up to 6.1 THz, below which over 90% of the pure crystal's heat is carried", "the_guest's_neighbours": [{"to": "3 O", "distance_Å": 1.79, "stretching_constant_eV_per_Å2": 15.2}, {"to": "1 O", "distance_Å": 1.94, "stretching_constant_eV_per_Å2": 3.5}, {"to": "1 O", "distance_Å": 1.96, "stretching_constant_eV_per_Å2": 3.5}], "Ga's_neighbours_in_the_pure_crystal": [{"to": "3 O", "distance_Å": 1.91, "stretching_constant_eV_per_Å2": 7.0}, {"to": "2 O", "distance_Å": 1.96, "stretching_constant_eV_per_Å2": 4.8}], "principal_stiffnesses_against_moving_that_atom_alone_eV_per_Å2": {"Cr": [15.7, 39.9, 39.9], "Ga in the pure crystal": [17.0, 20.2, 20.2]}}, "PBEsol": {"mean_conductivity_at_300_K_without_free_carriers_W_per_m_K": {"pure": 23.3, "1e17 per cm³": 23.3, "1e18 per cm³": 23.3, "1e19 per cm³": 23.2, "1e20 per cm³": 22.4, "1e21 per cm³": 18.3}, "defects_per_cm3_that_lower_it_by": {"a tenth": 3.2e+20, "half": "over 1e21"}, "with_1e20_defects_per_cm3": {"fall_at_300_K_percent": 3.7, "added_thermal_resistivity_at_300_K_m_K_per_kW": 1.7, "conductivity_at_300_K_with_part_of_the_scattering_W_per_m_K": {"the change of mass alone": 23.2, "the change of the bonds alone": 22.4}, "other_conductivities_W_per_m_K": {"across c, at 300 K": {"pure": 26.2, "with_defects": 25.1}, "along c, at 300 K": {"pure": 17.5, "with_defects": 17.1}, "at 200 K": {"pure": 41.0, "with_defects": 38.5}, "at 400 K": {"pure": 16.3, "with_defects": 15.8}, "at 600 K": {"pure": 10.2, "with_defects": 10.0}, "with boundaries that limit free paths to 20 nm, at 300 K": {"pure": 5.48, "with_defects": 5.22}, "with boundaries that limit free paths to 100 nm, at 300 K": {"pure": 9.81, "with_defects": 9.3}, "with boundaries that limit free paths to 1000 nm, at 300 K": {"pure": 16.0, "with_defects": 15.3}}, "below_which_half_of_the_heat_is_carried_by_relaxation_times_at_300_K": {"frequency_THz": {"pure": 1.6}, "free_path_nm": {"pure": 190}}, "mean_scattering_rates_of_phonons_at_300_K_per_ns": {"0.5 THz": {"by_the_defects": 0.0053, "by_their_mass_alone": 0.00041, "by_their_bonds_alone": 0.0049, "in_the_pure_crystal": 1.9}, "1 THz": {"by_the_defects": 0.072, "by_their_mass_alone": 0.0066, "by_their_bonds_alone": 0.069, "in_the_pure_crystal": 8.4}, "1.5 THz": {"by_the_defects": 0.35, "by_their_mass_alone": 0.037, "by_their_bonds_alone": 0.34, "in_the_pure_crystal": 22}, "2 THz": {"by_the_defects": 1.4, "by_their_mass_alone": 0.093, "by_their_bonds_alone": 1.4, "in_the_pure_crystal": 40}, "3 THz": {"by_the_defects": 15, "by_their_mass_alone": 0.22, "by_their_bonds_alone": 16, "in_the_pure_crystal": 120}, "4 THz": {"by_the_defects": 13, "by_their_mass_alone": 1.3, "by_their_bonds_alone": 19, "in_the_pure_crystal": 190}}}, "lowest_resonance": "none up to 5.8 THz, below which over 90% of the pure crystal's heat is carried", "the_guest's_neighbours": [{"to": "3 O", "distance_Å": 1.8, "stretching_constant_eV_per_Å2": 14.6}, {"to": "1 O", "distance_Å": 1.93, "stretching_constant_eV_per_Å2": 3.6}, {"to": "1 O", "distance_Å": 1.97, "stretching_constant_eV_per_Å2": 3.3}], "Ga's_neighbours_in_the_pure_crystal": [{"to": "3 O", "distance_Å": 1.91, "stretching_constant_eV_per_Å2": 6.9}, {"to": "1 O", "distance_Å": 1.96, "stretching_constant_eV_per_Å2": 5.1}, {"to": "1 O", "distance_Å": 1.97, "stretching_constant_eV_per_Å2": 4.8}], "principal_stiffnesses_against_moving_that_atom_alone_eV_per_Å2": {"Cr": [14.6, 37.0, 37.0], "Ga in the pure crystal": [16.3, 19.0, 19.0]}}}, "agreement": "At 300 K, 1e20 of these defects per cm³ lower the mean conductivity by 3.6% in r²SCAN, 3.9% in HSE06 and 3.7% in PBEsol. So the methods agree closely on the added resistivity, whose largest value is 1.10 times the smallest. Beside that of the Ga that it replaces, the guest's mean stiffness is 55% higher in r²SCAN, 67% higher in HSE06 and 63% higher in PBEsol. In every method the change of the bonds alone scatters more than that of mass. None of them has a resonance in the range that was searched.", "structure": {"host": {"cell_in_Å": {"r²SCAN": {"a": 3.317, "c": 25.809}, "HSE06": {"a": 3.313, "c": 25.837}, "PBEsol": {"a": 3.317, "c": 25.791}}, "sites_in_r²SCAN": [["Zn", "3a", 0.0, 0.0, -0.0004], ["In", "3a", 0.0, 0.0, 0.2153], ["Ga", "3a", 0.0, 0.0, 0.4313], ["O", "3a", 0.0, 0.0, 0.0973], ["O", "3a", 0.0, 0.0, 0.3548], ["O", "3a", 0.0, 0.0, 0.507], ["O", "3a", 0.0, 0.0, 0.9232]], "starting_structure": "a calculated one from the Materials Project"}, "the_guest's_place_in_r²SCAN_as_fractions_of_the_cell": [0.0, 0.0, 0.432], "nearby_atoms_in_r²SCAN_in_Å_from_the_guest_with_x_along_a_and_y_in_the_plane_of_a_and_b": [["Cr", 0.0, 0.0, 0.0], ["O", -1.56, 0.9, -0.02], ["O", 0.0, -1.81, -0.02], ["O", 1.56, 0.9, -0.02], ["O", 0.0, 0.0, 1.94], ["O", 0.0, 0.0, -1.97], ["Zn", -1.65, 0.95, -2.59], ["Zn", 0.0, -1.91, -2.59], ["Zn", 1.65, 0.95, -2.59], ["Ga", 1.68, -2.88, -0.02], ["Ga", 1.65, 2.9, -0.02], ["Ga", -1.65, 2.9, -0.02], ["Ga", 3.34, -0.02, -0.01], ["Ga", -3.34, -0.02, -0.01], ["Ga", -1.68, -2.88, -0.01]]}, "notes": {"on all the methods": ["These values are for this defect alone, spread at random, with no clusters or precipitates. The higher concentrations may be far more than the crystal can dissolve.", "A charged defect comes with free carriers or with other defects that balance its charge, and their own scattering is left out, as is any heat that carriers conduct. For a shallow dopant, the free carriers can scatter more than the dopant does.", "The charge's pull on the ions is included only within the supercell. In 16 tests in r²SCAN, carrying it on to 11 Å by Coulomb's law typically raised the added resistivity by about 10% (from −4 to +21%), so it's probably a little low here, unless other charges screen that pull. The rates at the lowest frequencies typically rose by half, and at most nearly threefold, while some others fell. In 56 more tests it moved the lowest resonance by over 10% in about a tenth, and at most by a factor of two.", "Scattering by the defect's spin, or by its hopping between equivalent distortions, is left out.", "Spin–orbit coupling is left out.", "In r²SCAN, the added resistivity at 1e20 per cm³ changes by 0.12% without the finest mesh of wavevectors, by relaxation times, and by 8.4% if the second neighbours' own force constants come from the strain alone.", "The real material's atoms are disordered, which scatters phonons strongly. This ordered model conducts much better, so a defect lowers its conductivity by a larger share.", "The pure crystal's own force constants and scattering rates were calculated once beforehand, in 1,491 core-hours, which the runs below leave out.", "VASP prints its BRMIX warning once in a charged cell's first, rough run, since that starts from neutral atoms' density. That one is harmless."]}, "run_times": ["r²SCAN relaxation in VASP, 2 runs (63 atoms): 710 to 1,516 s each on 16 vCPUs (AMD EPYC, Intel Xeon).", "r²SCAN force constants in VASP, 3 runs (63 atoms): 2,362 to 3,741 s each on 16 vCPUs (AMD EPYC, Intel Xeon).", "the change in the force constants, and the supercell's stability, 4 runs: 1 to 2 s each on 4 vCPUs (AMD EPYC, Intel Xeon).", "r²SCAN relaxation in VASP (175 atoms): 3,647 s on 32 vCPUs (Intel Xeon).", "r²SCAN force constants in VASP, 4 runs (175 atoms): 6,741 to 11,282 s each on 32 vCPUs (AMD EPYC).", "the T-matrix, and the Boltzmann equation in phono3py, 3 runs: 157 to 309 s each on 16 vCPUs (AMD EPYC, Intel Xeon).", "the scattering's phase shifts, for any resonances, 3 runs: 70 to 75 s each on 16 vCPUs (AMD EPYC).", "HSE06 relaxation in VASP (63 atoms): 1,355 s on 32 vCPUs (Intel Xeon).", "HSE06 single point, with the orbitals' phases, in VASP (63 atoms): 680 s on 32 vCPUs (Intel Xeon).", "HSE06 force constants in VASP, 4 runs (63 atoms): 3,136 to 6,889 s each on 32 vCPUs (AMD EPYC, Intel Xeon).", "PBEsol relaxation in VASP (63 atoms): 473 s on 16 vCPUs (AMD EPYC).", "PBEsol force constants in VASP (63 atoms): 3,174 s on 16 vCPUs (AMD EPYC)."]}